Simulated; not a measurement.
{"formula": "YInS3", "space_group": "P2_1/m", "property": "large polarons", "method": {"name": "r²SCAN+rVV10, by Fröhlich's model and Feynman's solution of it, from the band masses, the Born charges and the vibrations at Γ, with the response to a field in r²SCAN", "program": "dft", "known_error": "In our tests on six simple semiconductors and halides, the electrons' coupling lay within 20% of the value that follows from measurements in five (listed by Devreese, arXiv:cond-mat/0004497) and was half of it in CuCl (whose measured phonon we took from memory), and holes, edges of d or f bands and compounds of Pb, Bi or Po weren't tested."}, "notes": ["Spin–orbit coupling is left out. Where an edge is made of the levels of In, other than s levels, it can change that carrier's mass severalfold, and the other values change with the mass.", "Masses are in electron masses, at the polar phonons' energy from each band edge, and α is the Fröhlich coupling. The model leaves out short-range forces, which can trap a carrier whatever its α.", "Here k is in the reciprocal vectors of the cell that is given.", "The remaining notes are on the crystal's structure and ground state.", "The gap in r²SCAN+rVV10 is typically 20 to 30% too narrow, by our tests."], "structure": {"cell": {"a": 6.703, "b": 4.049, "c": 10.337, "beta": 103.45}, "sites": [["Y", "2e", 0.0178, 0.25, 0.334], ["In", "2e", 0.479, 0.25, 0.8231], ["S", "2e", 0.2149, 0.25, 0.5923], ["S", "2e", 0.6863, 0.25, 0.107], ["S", "2e", 0.8098, 0.25, 0.7706]], "relaxed_in": "r²SCAN+rVV10", "starting_structure": "a calculated one from the Alexandria database"}, "values": {"electron_frohlich_coupling": 2.43, "electron_polaron_binding_meV": 78, "electron_polaron_mass_m_e": 1.2, "hole_frohlich_coupling": null, "hole_polaron_binding_meV": null, "hole_polaron_mass_m_e": null, "mean_longitudinal_polar_phonon_meV": 32}, "ground_state": {"method": "r²SCAN+rVV10", "program": "dft", "energy_above_hull_meV_per_atom": 81, "magnetic_order": "none"}, "notes_on_the_results": {"notes": ["ε∞ is 5.26 and ε₀ is 14.9, and 1/ε∞ − 1/ε₀, as a mean over directions, is 0.116. The longitudinal polar modes that screen most lie between 11 and 49 meV. One mean stands for them only roughly.", "Electrons, at Γ: the conductivity mass is 0.69, and α uses ⟨√m⟩² = 0.88. Summed over the polar modes, α is 2.43, and with a mean phonon of 31 meV the length √(ħ/2mω) is 11.8 Å. The polaron is bound by 78.3 meV, and its mass is 1.2. With the band's anisotropy, the coupling adds to the polaron's mass, to first order, as α = 2.90 would in a round band. By direction and band, the masses run from about 0.36 to 2.6 or more, so one mass stands for them only roughly.", "Holes, at the zone-boundary point k = (0.5, 0, −0.5): the conductivity mass is 1.4, and α uses ⟨√m⟩² = 1.5. Summed over the polar modes, α is 3.06, and with a mean phonon of 32 meV the length √(ħ/2mω) is 9.1 Å. The polaron is bound by 101 meV, and its mass is 2.8. With the band's anisotropy, the coupling adds to the polaron's mass, to first order, as α = 3.43 would in a round band. By direction and band, the masses run from about 0.67 to 2.7 or more, so one mass stands for them only roughly. None of these numbers for the holes counts as a value, since in r²SCAN+rVV10 another valley at Γ, or a flat stretch of the band, lies within 0.05 eV of their edge, and the model leaves that out.", "Each band within 0.12 eV of an edge is calculated out to 0.4 Å⁻¹ from it, and interpolated smoothly between the calculated directions. The conductivity mass is from the carriers' mean squared speed in those bands, by Boltzmann's weights. Their kT is set to two fifths of the phonons' energy, so that a parabolic band's current would be carried at that energy.", "For the coupling and the range of masses, a band is taken as a parabola in each direction, which understates α and the polaron's mass where it flattens further out. Where it doesn't reach the phonons' energy, the parabola is fitted where it comes nearest to that, and is rough. In the coupling, a split-off band counts by its Boltzmann factor at 300 K, or is left out if it's over 0.04 eV away and flat in some direction. A polaron's mass is the conductivity mass times the factor that Feynman's whole solution gives for the ellipsoid that best fits its band."]}, "run_times": {"this_property": ["r²SCAN+rVV10 finite-difference Γ-point phonons with their ground state (10 atoms, 60 k-points): 59 s on 16 vCPUs (AMD EPYC).", "r²SCAN DFPT permittivity and Born charges with their ground state (10 atoms, 60 k-points, further k-points of its own for the field's response): 22 s on 16 vCPUs (AMD EPYC).", "r²SCAN+rVV10 single point with band energies, 2 runs (10 atoms, 36 k-points, bands at 105 k-points): 7 to 8 s each on 16 vCPUs (AMD EPYC).", "r²SCAN+rVV10 single point with band energies, 2 runs (10 atoms, 36 k-points, bands at 5 k-points): 6 to 8 s each on 4 vCPUs (AMD EPYC).", "Together these used 27 vCPU-minutes."]}}